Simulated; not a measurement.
{"formula": "PrPO4", "space_group": "P2_1/c", "property": "effective masses", "method": {"name": "r²SCAN without spin–orbit coupling or phonons, as the bare bands' conductivity masses, averaged over each edge's carriers at 300 K", "program": "Our DFT code and BoltzTraP2 26.3.1"}, "notes": ["A carrier's mass is the harmonic mean over directions.", "The distance to the next band is the least at one k-point, among the states within 0.1 eV of the edge.", "Real 4f levels, which are left out, can lie within the gap, and then take the place of a band edge.", "Coordinates of k are in the reciprocal axes of the conventional cell.", "The remaining notes are on the crystal's structure and ground state.", "Pr is calculated as trivalent, with its 4f electrons held in the core, so their moment and levels are left out. Its PAW file is pslibrary's, regenerated with an added f projector that was set by agreement with VASP.", "The gap in r²SCAN is usually too narrow, but the 4f levels that are left out, above all Pr's and Tb's, can really lie inside a wide gap, and make the real one narrower still."], "caution": "Some of these results are doubtful; see the notes after them.", "values": {"electron_mass_mₑ": 1.7, "electron_masses_by_direction_mₑ": {"at 7° from the normal to the bc plane": 0.89, "at 7° from c": 2.6, "along b": 3.8}, "electron_density_of_states_mass_mₑ": 2.0, "effective_density_of_conduction_states_at_300_K_per_cm3": 7.3e+19, "conduction_bottom_at": "Γ", "distance_to_the_next_conduction_band_eV": 0.0, "hole_mass_mₑ": 4.5, "hole_masses_by_direction_mₑ": {"along b": 2.4, "at 5° from the normal to the ab plane": 7.3, "at 5° from a": 8.6}, "hole_density_of_states_mass_mₑ": 4.7, "effective_density_of_valence_states_at_300_K_per_cm3": 2.6e+20, "valence_top_at": "zone-boundary point k = (0.5, 0, 0)", "distance_to_the_next_valence_band_eV": 0.02}, "structure": {"cell": {"a": 6.453, "b": 7.034, "c": 8.215, "beta": 126.29}, "sites": [["Pr", "4e", 0.1823, 0.1583, 0.282], ["P", "4e", 0.3091, 0.6627, 0.1965], ["O", "4e", 0.1179, 0.6684, 0.6191], ["O", "4e", 0.1931, 0.5062, 0.2506], ["O", "4e", 0.3335, 0.6056, 0.0275], ["O", "4e", 0.4153, 0.2129, 0.1262]], "relaxed_in": "r²SCAN", "starting_structure": "a measured one from the Crystallography Open Database"}, "ground_state": {"method": "r²SCAN", "program": "our DFT code", "energy_above_hull_meV_per_atom": 0, "magnetic_order_without_4f_moments": "none"}, "notes_on_the_results": {"notes": ["The remaining notes are on the crystal's structure and ground state.", "Only estimates put some other structures of this formula higher, so one may still be lower. They rest partly on a stored DFT result in VASP's r²SCAN, shifted by a fit to the scale of our DFT code's r²SCAN, and partly on a structure that a learned potential relaxed, and DFT didn't."], "on_the_method": {"known_error": "We have no test on bands as narrow as its holes', whose masses depend strongly on the functional, and whose real carriers often hop as small polarons."}}, "run_times": {"this_property": ["Our DFT code, r²SCAN single point with band energies, 5 runs (24 atoms, 36 k-points): from 10 s (bands at 62 k-points) to 19 s (bands at 320 k-points) on 16 vCPUs (AMD EPYC), summing to 73 s.", "BoltzTraP2, band interpolation and Boltzmann transport (24 atoms, 10 bands, 574 irreducible k-points): 6 s on 4 vCPUs (AMD EPYC).", "Together these used 20 vCPU-minutes."]}}